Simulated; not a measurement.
{"formula": "TlNpSnSe3", "space_group": "P2_1/m", "property": "Mössbauer parameters", "of": {"nucleus": "237Np"}, "method": {"name": "r²SCAN+rVV10", "program": "dft", "known_error": "In our tests its isomer shifts missed 6 measured ones by 6 mm/s on average, of a range of 92."}, "notes": ["The parameters are for atoms at rest. They are calculated with harder PAW data than usual. Velocities are for the γ ray of 59.54 keV. The coupling is eQVzz, for the ground level's tabulated quadrupole moment Q of +3886 mb (Stone, IAEA, INDC(NDS)-0833, 2021).", "The isomer shift is against NpAl₂, from the density at the nucleus by a straight line that is fitted to the measured shifts of 6 sites. So few sites, of which only one is in a metal, make the known error itself unsure. The one of Np(VI) was missed by 16 mm/s when it was left out of the fit. We haven't compared this nucleus's calculated couplings with measured ones.", "Spin–orbit coupling is left out, which can move the gradients at and beside Tl, Np and Sn. In our tests it moved some heavy elements' by next to nothing, and Bi's in Bi₂Se₃ by over half.", "The gradients are those of the magnetic state, whose order, uneven filling of the orbitals or slight distortion can give a site a gradient or an asymmetry that the structure's symmetry forbids.", "The remaining notes are on the crystal's structure and ground state.", "A partly filled 5f shell has several states in r²SCAN, and a calculation can end in one that is up to 0.1 eV per atom above the lowest, with another gap and another ranking of the magnetic orders.", "The ground state's moments on neptunium are the spins alone, without the orbital moments that spin–orbit coupling brings. The real moments on neptunium, and their order, may be quite different, or they may vanish.", "r²SCAN puts the filled 5f levels of neptunium too high and the empty ones too low, so the real gap may be much wider than r²SCAN's.", "The ground state's two gaps alone don't show whether spin–orbit coupling has inverted the bands.", "With spin–orbit coupling a gap in r²SCAN+rVV10 is usually too narrow, unless the bands are inverted, so it needn't be nearer the real one than the gap without.", "r²SCAN+rVV10 can choose the wrong magnetic order, or give one to a crystal that really has none."], "caution": "The crystal's structure or ground state is in some doubt; see the notes after the results.", "structure": {"cell": {"a": 9.236, "b": 4.173, "c": 9.567, "beta": 99.19}, "sites": [["Tl", "2e", 0.1646, 0.25, 0.1729], ["Np", "2e", 0.6359, 0.25, 0.1663], ["Sn", "2e", 0.1395, 0.25, 0.532], ["Se", "2e", 0.1346, 0.25, 0.8164], ["Se", "2e", 0.5868, 0.25, 0.8563], ["Se", "2e", 0.6702, 0.25, 0.4744]], "relaxed_in": "r²SCAN+rVV10", "starting_structure": "a calculated one from the Alexandria database"}, "values": {"sites": {"Np": {"isomer_shift_mm_per_s": 22, "quadrupole_coupling_mm_per_s": null}}}, "ground_state": {"method": "r²SCAN+rVV10", "program": "dft", "energy_above_hull_meV_per_atom": 55, "magnetic_order": "ferromagnetic", "kind_of_order_is_decided_in_this_method": false}, "notes_on_the_results": {"notes": ["At Np the calculation gives a quadrupole coupling eQVzz of −15.31 mm/s, from Vzz = −7.82 at 24° to its shortest bond (to Se) and η = 0.62, with Vzz in 10²¹ V/m².", "No quadrupole coupling is given as a value, since the f shell may be partly filled, and this calculation can't be relied on for which of its orbitals are filled.", "No hyperfine field is given, since at Np it usually comes mostly from the 5f electrons' orbital moment, which needs spin–orbit coupling.", "The remaining notes are on the crystal's structure and ground state.", "The magnetic order is undecided, since an order that lay near or below parallel spins in rougher runs has no final run on this structure."]}, "run_times": {"this_property": ["r²SCAN+rVV10 single point with electric field gradients (24 atoms, 54 k-points, spin-polarised, 800 eV cutoff): 12 min on 32 vCPUs (Intel Xeon)."]}}